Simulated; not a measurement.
{"formula": "Zn2SnSe4", "space_group": "I-4", "property": "electronic permittivity and Born charges", "method": {"name": "HSE06 perturbation theory, with the ions held, on the structure from r²SCAN+rVV10", "program": "dft", "known_error": "In our tests of HSE06 on 19 crystals without moments, the electronic permittivity was typically 2% from the measured one, and at worst 35% too low."}, "notes": ["The indices and the reflectance, at normal incidence, hold well below the gap and above the vibrations, and the polarisability is by Clausius and Mossotti's relation. A single permittivity is a mean over directions, and the single index and the reflectance follow from the mean electronic permittivity. The principal indices are listed lowest first, and the birefringence is their spread.", "Tensors have x along a and y in the plane of a and b, and a Born tensor is that of the atom at its site's listed position, with a row for each direction of the field. An element's sites are numbered in the structure's order.", "The structure's stability wasn't tested in HSE06.", "The values leave out spin–orbit coupling.", "The remaining notes are on the crystal's structure and ground state.", "The gap in r²SCAN+rVV10 is typically 20 to 30% too narrow, by our tests.", "With spin–orbit coupling a gap in r²SCAN+rVV10 is usually too narrow, so it needn't be nearer the real one than the gap without."], "caution": "Some of these results are doubtful; see the notes after them.", "structure": {"cell": {"a": 5.586, "c": 11.244}, "sites": [["Zn", "2a", 0, 0, 0], ["Zn", "2c", 0, 0.5, 0.25], ["Sn", "2b", 0, 0, 0.5], ["Se", "8g", 0.2277, 0.2586, 0.8634]], "relaxed_in": "r²SCAN+rVV10", "starting_structure": "a calculated one from the Alexandria database"}, "values": {"electronic_permittivity": 6.81, "refractive_index": 2.61, "principal_refractive_indices": [2.608, 2.608, 2.613], "birefringence": 0.006, "reflectance_below_the_gap": 0.199, "electronic_polarisability_Å3_per_formula_unit": 27.6, "electronic_permittivity_tensor": [[6.8, 0, 0], [0, 6.8, 0], [0, 0, 6.83]], "born_charges_e": [{"site": "Zn1", "mean": 2.11, "tensor": [[2.29, 0.24, 0], [-0.24, 2.29, 0], [0, 0, 1.76]]}, {"site": "Zn2", "mean": 2.05, "tensor": [[1.87, 0.3, 0], [-0.3, 1.87, 0], [0, 0, 2.41]]}, {"site": "Sn", "mean": 2.98, "tensor": [[3.05, -0.43, 0], [0.43, 3.05, 0], [0, 0, 2.84]]}, {"site": "Se", "mean": -1.79, "tensor": [[-1.67, -0.54, 0.38], [-0.48, -1.93, -0.32], [0.39, -0.32, -1.75]]}]}, "ground_state": {"method": "r²SCAN+rVV10", "program": "dft", "energy_above_hull_meV_per_atom": 27, "magnetic_order": "none"}, "notes_on_the_results": {"notes": ["Those differ slightly, which adds to the error of any difference between the runs, and can by itself fail a check.", "The field's k-mesh was a little too coarse. So HSE06's response is corrected by two thirds of the change that r²SCAN shows from that mesh to a converged one, since HSE06's electronic permittivity changed by about that share in our tests. Uncorrected, the mean electronic permittivity is 6.64.", "Where the gap without exact exchange is narrow or closed, as it is here, HSE06's electronic permittivity can be far off."]}, "run_times": {"this_property": ["HSE06 single point (7 atoms, 4×4×4 k-mesh): 26 s on 16 vCPUs (Intel Xeon).", "HSE06 DFPT permittivity and Born charges with their ground state (7 atoms, 4×4×4 k-mesh): 14 min on 16 vCPUs (Intel Xeon).", "r²SCAN DFPT permittivity and Born charges with their ground state (7 atoms, 4×4×4 k-mesh): 5.6 min on 4 vCPUs (Intel Xeon).", "r²SCAN DFPT permittivity and Born charges with their ground state (7 atoms, 128 k-points, further k-points of its own for the field's response): 29 s on 16 vCPUs (AMD EPYC).", "Together these used 4.4 vCPU-hours."]}}